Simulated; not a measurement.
{"material": "amorphous Fe₅₅B₂₀Co₂₀Y₅", "nominal_atomic_percent": {"B": 20.0, "Co": 20.0, "Fe": 55.0, "Y": 5.0}, "how_its_cells_were_made": "The learned potential PET-OMat-S 1.0 cooled 4 melts of about 100 atoms (starting temperature 2700 to 2800 K) at 75 to 77 K/ps, with its pressure corrected to DFT's, to 45% of their starting temperature, and then to 300 K in a few ps. VASP, in r²SCAN at one k-point, with collinear spin from a ferromagnetic start, then relaxed each glass's atoms and volume at 0 K. So fast a quench leaves more disorder than a real glass has, and the composition may really crystallise or unmix.", "cell": "Number 2 of 4. One cell's values scatter about the glass's.", "atoms_in_the_cell": {"B": 21, "Co": 20, "Fe": 56, "Y": 5}, "structure": {"method": "A learned potential's quench, relaxed in r²SCAN by VASP.", "cubic_cell_side_angstrom": 10.463, "positions_angstrom": {"B": [[10.12, 6.59, 1.3], [10.27, 2.84, 3.14], [8.21, 1.4, 1.33], [3.14, 5.85, 9.73], [1.26, 1.32, 6.33], [2.56, 7.49, 3.91], [1.28, 6.37, 6.54], [5.16, 2.28, 1.72], [1.25, 8.77, 3.45], [1.11, 9.54, 8.47], [5.12, 1.54, 4.95], [3.47, 7.28, 2.41], [6.94, 0.51, 6.8], [5.06, 4.47, 4.37], [8.46, 5.82, 4.06], [7.78, 3.69, 9.97], [4.47, 5.01, 7.22], [0.72, 4.76, 6.04], [4.8, 5.98, 0.02], [8.28, 0.5, 4.23], [6.61, 7.73, 3.04]], "Co": [[5.73, 2.87, 3.6], [1.35, 2.07, 2.14], [1.51, 5.76, 4.43], [4.56, 6.36, 8.53], [8.78, 4.9, 2.23], [9.4, 5.12, 10.42], [8.98, 1.32, 7.28], [0.21, 10.05, 6.66], [3.17, 3.75, 3.32], [3.05, 5.56, 1.22], [0.9, 3.1, 7.15], [9.57, 0.81, 2.69], [8.18, 1.69, 9.83], [9.88, 4.42, 4.33], [7.02, 3.06, 1.31], [3.88, 10.17, 5.12], [3.9, 5.91, 3.74], [6.84, 0.92, 2.76], [10.28, 0.74, 0.35], [8.21, 9.88, 0.78]], "Fe": [[6.22, 10.15, 4.81], [9.16, 9.8, 8.87], [5.28, 3.38, 6.2], [6.2, 0.79, 0.45], [9.53, 3.3, 8.85], [0.07, 7.86, 7.68], [4.43, 0.37, 9.13], [0.89, 4.69, 2.15], [9.22, 3.69, 6.42], [6.84, 0.16, 8.69], [0.47, 1.15, 8.52], [7.46, 7.46, 4.99], [7.34, 4.42, 5.09], [3.95, 0.61, 1.16], [3.64, 1.41, 3.33], [2.36, 7.49, 8.13], [9.98, 8.79, 1.88], [1.42, 8.23, 5.48], [8.22, 2.79, 3.38], [9.66, 2.93, 1.04], [9.65, 6.39, 5.81], [6.51, 5.66, 3.27], [5.0, 7.97, 4.24], [1.5, 7.36, 1.97], [9.2, 7.38, 9.84], [5.52, 5.95, 5.73], [3.33, 6.84, 5.98], [1.13, 6.29, 10.19], [2.63, 10.25, 7.27], [7.93, 9.21, 3.21], [5.03, 1.08, 6.98], [3.12, 2.95, 1.08], [7.23, 1.87, 5.37], [2.45, 5.01, 7.96], [5.66, 9.37, 2.11], [3.17, 1.95, 5.68], [9.88, 1.54, 5.04], [1.31, 3.01, 4.63], [0.02, 5.44, 8.09], [2.83, 2.16, 8.04], [10.11, 6.9, 3.45], [1.53, 0.3, 4.45], [8.31, 9.82, 6.0], [3.12, 4.41, 5.73], [5.0, 4.43, 1.84], [9.95, 9.29, 4.42], [0.56, 8.86, 10.25], [1.31, 3.62, 9.95], [7.13, 2.55, 7.78], [2.16, 0.89, 10.09], [8.11, 7.15, 1.78], [3.33, 9.28, 3.01], [6.87, 5.34, 0.5], [8.23, 8.01, 7.47], [1.51, 10.21, 1.83], [5.27, 6.93, 1.77]], "Y": [[3.35, 8.5, 0.08], [5.31, 8.64, 7.09], [7.38, 5.42, 7.91], [6.48, 8.14, 9.99], [4.99, 3.43, 9.49]]}}, "density": {"method": "The volume that VASP's r²SCAN gave after the learned potential's quench.", "known_error": "Against 31 measured amorphous metals it was 3% high on average, and its root-mean-square error in a change was 9%.", "g_per_cm3": 7.22}}